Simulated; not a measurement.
{"formula": "PbS", "space_group": "Fm-3m", "property": "point defect", "of": {"defect": "Pb vacancy"}, "method": {"name": "HSE06 supercell at one k-point, with the atoms relaxed from where r²SCAN+rVV10 left them after a search in PBEsol, and corrected for its size, with r²SCAN+rVV10's changes of energy in a larger supercell of 128 atoms", "program": "VASP 6.6.1, with our DFT code for the band gap and the permittivities, and pydefect 0.10.1 for the correction", "known_error": "This sort of defect wasn't checked systematically, but donors' levels deeper than 0.1 eV were 0.3 eV from measured ones on average, and anion vacancies' 0.5 eV; those tests had no larger supercell and no relaxation in the hybrid."}, "notes": ["Charges from +2 to −2 were calculated, in a supercell of 54 atoms whose images lie 12.6 Å apart. There, at one mean-value k-point, away from Γ, VASP relaxed 20 defect structures with PBEsol, and then, with r²SCAN+rVV10, the best at each charge that the defect held. A relaxation stops, often at its first step in the second functional, once it is predicted to gain under 4 meV more in the first or 8 meV in the second, and that gain is counted. One that runs out of steps may have up to 50 meV left. The size correction (after Kumagai and Oba) uses a static permittivity of over 200.", "At a charge of 0 or above, the vacancy's holes can bond the anions around it in many ways. So further starting structures brought those anions together, or moved one towards the empty site. The most promising new structures, if any, were also relaxed in r²SCAN+rVV10, and count where it finds them clearly lower. A still lower one isn't ruled out.", "Only the nearest neighbours are listed, so longer bonds may be left out.", "A shallow level's depth isn't the hybrid's own, since the model takes its mass and permittivity from the study in r²SCAN.", "The remaining notes are on the crystal's structure and ground state.", "The ground state's two gaps alone don't show whether spin–orbit coupling has inverted the bands.", "Without spin–orbit coupling, the gap in r²SCAN+rVV10 of a compound of Pb, Bi or Po can be far wider than the real one, as it is in PbTe and Bi₂Te₃.", "With spin–orbit coupling a gap in r²SCAN+rVV10 is usually too narrow, unless the bands are inverted, so it needn't be nearer the real one than the gap without."], "caution": "Some of these results are doubtful; see the notes after them.", "structure": {"cell": {"a": 5.941}, "sites": [["Pb", "4a", 0, 0, 0], ["S", "4b", 0.5, 0.5, 0.5]], "relaxed_in": "r²SCAN+rVV10", "starting_structure": "a measured one from the Crystallography Open Database"}, "values": {"host_band_gap_eV": 0.81, "stable_charges": [0, -1, -2], "transition_levels": [{"charges": "0/-1", "above_valence_band_eV": 0.0, "below_conduction_band_eV": 0.81, "kind": "shallow acceptor"}, {"charges": "-1/-2", "above_valence_band_eV": 0.0, "below_conduction_band_eV": 0.81, "kind": "shallow acceptor"}]}, "ground_state": {"method": "r²SCAN+rVV10", "program": "our DFT code", "energy_above_hull_meV_per_atom": 0, "magnetic_order": "none"}, "notes_on_the_results": {"notes": ["VASP then relaxed the perfect cell and four of the defect's structures in HSE06, on the same lattice but without dispersion forces. The perfect cell's atoms hardly moved. The valence-band top is the perfect cell's highest level, moved by r²SCAN's step from its k-point to the true top, and the gap of 0.8 eV is HSE06's by our DFT code. These values leave out spin–orbit coupling, which narrows the ground state's gap by 0.48 eV.", "With r²SCAN+rVV10, VASP also relaxed the states that are stable or nearly so in a larger supercell, of 128 atoms whose images lie 16.8 Å apart, and corrected them likewise. That changed their energies by +0.08 eV at −2. HSE06 wasn't run in that cell, and its energies at those charges are given the same changes.", "As the Fermi level rises through the gap, the defect's charge goes from 0 to −1, then −2. (0/−1) is shallow: no deeper state of its hole was found, and a hydrogen-like model with a calculated band mass of 0.16 free-electron masses binds it by under 0.01 eV. (−1/−2) is shallow: no deeper state of its hole was found, and a hydrogen-like model with a calculated band mass of 0.16 free-electron masses binds it by under 0.01 eV. No positive state was found to be stable in the gap (though the crossing (+2/−2) lies only 0.05 eV inside the valence band).", "Counting from the valence-band top, the study from r²SCAN+rVV10's energies, in the same gap, has (0/−1) shallow, under 0.01 eV from the valence-band top by a hydrogen-like model; (−1/−2) shallow, under 0.01 eV from the valence-band top by a hydrogen-like model.", "At a charge of −2, its 6 nearest S (at first 2.97 Å away) move about 0.1 Å outwards.", "At a charge of +2 it can rearrange, but the best such structure that was found misses being stable by 0.19 eV where it comes nearest: one S atom nearby moves 2.6 Å, into the empty site, and then has 2 S at 2.07 Å.", "In HSE06 some of the charge is in a band at a charge of −1, so that state is left out.", "The defect's own relaxation in HSE06 gained 0.04 eV at +2, 0.06 eV at 0 and 0.02 eV at −2.", "These further numbers aren't settled. A state at a charge of −1 isn't counted, since some of the charge is in a band. If it is counted, then by HSE06's own states, at +2, 0, −1 and −2, (−1/−2) lies 0.10 eV inside the valence band. The energy of so spread a hole depends on the cell. At its one k-point, the perfect crystal's highest filled level lies 0.35 eV below the valence-band top, and the hole gains up to 0.09 eV by exchange with itself."]}, "run_times": {"this_property": ["Our DFT code, r²SCAN single point, 2 runs (2 atoms): 3 s (6×6×6 k-mesh) and 3 s (9×9×9 k-mesh) on 4 vCPUs.", "Our DFT code, r²SCAN single point with band energies, 3 runs (2 atoms): from 2 s (432 k-points, bands at 12 k-points) to 4 s (7×7×7 k-mesh, bands at 4 k-points) on 4 vCPUs (AMD EPYC), summing to 10 s.", "Our DFT code, HSE06 single point with band energies (2 atoms, 7×7×7 k-mesh, bands at 1 k-point): 10 s on 16 vCPUs (AMD EPYC).", "Our DFT code, r²SCAN DFPT Γ-point phonons, permittivity and Born charges with their ground state (2 atoms, 9×9×9 k-mesh, further k-points of its own for the field's response): 24 s on 4 vCPUs (AMD EPYC).", "Our DFT code, r²SCAN DFPT Γ-point phonons with their ground state (2 atoms, 14×14×14 k-mesh): 8 s on 16 vCPUs (AMD EPYC).", "pydefect, finite-size charge corrections, 20 runs: 2 to 3 s each on 4 vCPUs (AMD EPYC), summing to 47 s.", "Its runs, timed or not, include those on the perfect crystal, and the semilocal search for the defect's structures."]}}